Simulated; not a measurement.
{"material": "amorphous Hf₅₁Sr₃₄La₁₅ oxide", "nominal_atomic_percent": {"Hf": 19.73, "La": 5.8, "O": 61.32, "Sr": 13.15}, "how_its_cells_were_made": "The learned potential PET-MAD-S 1.6 cooled 6 melts of about 102 atoms (starting temperature 4500 K) at 98 to 300 K/ps, with its pressure corrected to DFT's, to 45% of their starting temperature, and then to 300 K in a few ps. VASP, in r²SCAN+rVV10 without spin, then relaxed each glass's atoms and volume at 0 K. Springs kept the hot anions from pairing. So fast a quench leaves more disorder than a real glass has, and the composition may really crystallise or unmix.", "cell": "Number 5 of 6. One cell's values scatter about the glass's.", "atoms_in_the_cell": {"Hf": 20, "La": 6, "O": 62, "Sr": 13}, "structure": {"method": "A learned potential's quench, last relaxed in r²SCAN+rVV10 by our DFT code.", "cubic_cell_side_angstrom": 11.533, "positions_angstrom": {"Hf": [[2.89, 6.99, 5.68], [10.14, 10.56, 2.64], [1.54, 2.39, 10.59], [5.28, 9.22, 4.98], [7.81, 0.11, 5.79], [7.34, 3.02, 4.58], [5.1, 3.88, 6.83], [7.2, 8.25, 1.74], [4.27, 3.56, 9.82], [10.16, 4.62, 10.39], [10.98, 4.87, 4.63], [2.64, 9.69, 7.29], [4.66, 0.82, 4.78], [4.51, 9.55, 10.98], [4.58, 3.36, 1.73], [10.75, 7.6, 1.68], [1.64, 1.57, 6.91], [10.53, 10.61, 7.77], [10.09, 0.67, 11.27], [4.54, 7.35, 8.58]], "La": [[11.45, 7.43, 7.15], [7.89, 9.84, 9.78], [1.13, 4.89, 1.51], [1.61, 4.76, 7.99], [9.96, 2.53, 7.68], [5.64, 5.84, 3.87]], "O": [[6.49, 3.81, 2.8], [0.85, 2.49, 8.67], [11.12, 5.64, 8.81], [5.93, 0.79, 6.35], [3.19, 3.08, 7.22], [6.97, 9.79, 5.83], [0.48, 11.3, 3.09], [3.77, 7.75, 4.02], [0.72, 0.7, 11.31], [5.68, 2.83, 8.51], [10.58, 6.09, 0.23], [3.72, 9.34, 8.95], [5.43, 3.67, 11.42], [8.38, 4.46, 11.27], [2.64, 1.32, 5.14], [2.38, 0.07, 7.87], [9.67, 8.89, 7.27], [8.71, 0.05, 7.69], [4.7, 5.26, 8.54], [6.11, 6.47, 1.62], [6.96, 1.11, 4.04], [0.13, 3.65, 11.37], [5.79, 10.79, 10.16], [2.92, 10.11, 0.43], [9.84, 0.85, 1.72], [4.43, 1.65, 2.68], [11.4, 0.58, 6.7], [4.43, 8.13, 6.6], [8.15, 9.9, 2.44], [8.13, 0.26, 11.12], [10.32, 10.75, 9.75], [8.8, 4.24, 8.67], [4.43, 7.5, 10.64], [11.0, 5.88, 2.95], [0.61, 3.58, 3.36], [2.72, 2.9, 0.88], [1.66, 8.66, 5.78], [0.72, 9.5, 8.17], [5.1, 2.91, 5.05], [2.47, 7.02, 7.77], [9.94, 6.23, 5.77], [7.75, 8.21, 11.33], [1.24, 5.8, 5.47], [3.94, 10.59, 5.98], [10.65, 9.53, 0.88], [10.85, 8.75, 3.42], [8.83, 7.22, 2.35], [3.43, 1.79, 10.0], [5.5, 9.3, 1.16], [4.97, 10.68, 3.65], [6.81, 4.63, 5.89], [8.56, 2.08, 5.91], [2.47, 4.35, 10.08], [0.24, 3.3, 6.12], [9.89, 2.29, 10.15], [4.07, 5.36, 5.77], [3.68, 4.91, 2.59], [9.4, 11.03, 4.62], [6.5, 7.53, 8.65], [1.29, 7.43, 1.59], [9.22, 3.81, 4.09], [6.53, 7.94, 3.92]], "Sr": [[3.75, 7.36, 1.51], [8.71, 4.91, 1.99], [1.62, 9.26, 3.47], [10.83, 1.62, 4.23], [8.11, 6.08, 7.38], [6.64, 6.1, 10.8], [7.47, 2.52, 10.2], [2.31, 0.62, 1.78], [2.63, 3.67, 4.59], [4.74, 0.44, 8.36], [8.83, 8.45, 4.73], [0.9, 9.74, 10.7], [6.61, 0.06, 1.86]]}}, "density": {"method": "The volume that VASP's r²SCAN+rVV10 gave after the learned potential's quench.", "known_error": "It was 4% from the measured density (root mean square) in 45 oxide glasses and dense films.", "g_per_cm3": 7.07}, "thermal_conductivity": {"method": "Calculated by the harmonic theory of Allen and Feldman, in r²SCAN+rVV10 without spin, by our plane-wave PAW DFT code. That relaxed the cell's atoms again at its volume, to 0.003 eV/Å, and found its force constants by perturbation theory, at 500 eV and Γ. They were interpolated to 4×4×4 wavevectors, with the long-ranged forces of the Born charges. A mode's diffusivity sums its couplings to the others by the heat flux, and we gave that sum's delta function a Gaussian's standard deviation of 0.91 meV, which is four spacings of the lower half of the modes. The modes have Bose–Einstein statistics, and the structure is frozen at every temperature. Anharmonicity, the long free paths of sound waves, any electrons' heat and a film's interfaces are left out.", "known_error": "It usually reads low, and it failed its check on films. For about 55 bulk oxide glasses at room temperature, it gave a median 0.8 of the measured value, and 0.65 to 1.1 for eight in ten. About a quarter of those were measured as diffusivities, which we multiplied by our own heat capacities. For 19 oxide and nitride films the median was 0.8 too, but that range was 0.5 to 1.6, and it predicted the changes between one laboratory's films no better than assuming none. In–Zn and In–Ga–Zn oxides read 0.45 to 0.75, and no oxide of Hf or Zr could be checked. Other temperatures are nearly unchecked, and the cold values can be much lower still, as Si₃N₄'s was at 100 K.", "at_300_k_w_per_m_k": 0.691, "along_x_y_and_z_at_300_k_w_per_m_k": [0.713, 0.704, 0.656], "by_temperature_w_per_m_k": {"100 K": 0.384, "150 K": 0.507, "200 K": 0.592, "250 K": 0.651, "300 K": 0.691, "400 K": 0.739, "500 K": 0.765, "600 K": 0.78}}, "dielectric_response": {"method": "Perturbation theory in r²SCAN+rVV10 by our DFT code, on a shifted 2×2×2 mesh, with the ions' part from the harmonic modes at Γ. One soft mode can dominate that part in a cell.", "known_error": "These weren't themselves checked against measurements. In 356 oxide cells both constants were a median 2% above those of a method in VASP, whose static constant erred by about 25% against measured oxides. That one was 1.6 to 1.8 times too high for five of nine films with much La or Zr, and only 0.4 to 0.6 of the four highest measured constants, those of Nb₂O₅, SrTa₂O₆, LaLuO₃ and a bismuth borate.", "electronic_dielectric_constant": 3.82, "static_dielectric_constant": 17.0, "mean_born_charges_e": {"Hf": 4.71, "La": 3.97, "O": -2.43, "Sr": 2.51}}, "notes_on_the_results": {"remarks": ["1 of the 6 melts showed Bragg peaks at first, and ended amorphous only when cooled again, faster."]}, "run_times": ["r²SCAN+rVV10 relaxation, perturbation theory with a field and Allen–Feldman sums in our DFT code (101 atoms): 993 s on 16 vCPUs (AMD EPYC)."]}